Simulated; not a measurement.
{"title": "Diffusion of Al through β-W, by vacancies", "series": ["Al in elemental metals, on the host's site", "Guests in β-W, on the host's site"], "method": "Plane-wave PAW DFT in our DFT code, in a neutral periodic cell of the ideal crystal, of fixed size, at 0 K, with no zero-point energy or spin–orbit coupling. The learned potential PET-OMat-S 1.0 proposed starting structures, and gives none of the values. r²SCAN relaxed them with quicker settings: a 2×2×2 k-mesh, a smearing of 0.2 eV, coarser grids, larger cores for a host's late metals, and plane waves that fade out around 390 eV. r²SCAN's energies are single points at those structures, on a 5×5×5 mesh (interpolated from a coarser one) with that cutoff at 390 eV and a search for lower electronic and magnetic states, and are extrapolated from a smearing of 0.1 eV to none. PBEsol, RPBE and optB86b-vdW gave single points on the coarse mesh, with spin only where r²SCAN has moments and with those structures stretched to each one's own lattice, and take r²SCAN's correction for the mesh.", "search": "The potential found 16 forms and tried 56 paths between them. r²SCAN then made 23 relaxations, screened the saddles that could matter by single points, and made 10 climbing-image elastic bands, from bent starts. No saddle's vibrations were calculated. The search allows one vacancy, within 5.1 Å of the guest, and at most one host atom on a wrong site, so it leaves out clusters of vacancies. This is diffusion through the perfect lattice, while in a real film grain boundaries are often much faster.", "definitions": "The migration barrier is the highest saddle of the lowest path found on which the guest can travel without end, over the defect's lowest form. The pair has to travel as a whole, so the vacancy must also get round the guest, or leave it and come back. A binding energy is positive where the two attract. The activation energies are the highest saddle over the lone guest on its site, with and without the cost of making the vacancy, and hold at low temperature while few guests are paired. But where a vacancy costs less than the binding energy, most guests on these sites are paired in equilibrium, so the one with equilibrium vacancies counts from the pair, and equals the migration barrier. Clusters aren't allowed for. A guest that prefers another sort of site has to pay that difference too. A removed host atom joins the host. A relaxation volume is by how much the defect would swell a free crystal, and directions are on the conventional cell's three axes.", "known_errors": "Against measurements, the main method's activation energies were 7% off on average (0.23 eV, and at worst 32% too low, for Pt in Pt) for self-diffusion in 9 metals, and 6% off on average (0.22 eV, and at worst 17% too high, for Al in Zr) for 14 solutes in Ni, W, Ti and Zr. Differences between guests in one host were off by 0.28 eV, which is 74% of their mean size, and 10 of the 11 over 0.3 eV had the right sign. That misses our mark for the differences. The barrier wasn't checked apart from the other terms. In tests, a final mesh 1.6 times as dense moved 9 barriers by 0.01 eV on average (0.4% of their size, and 0.03 eV at most), and 21 vacancies' formation energies by 0.03 eV on average (1.4% of their size, and 0.13 eV at most). Cells of twice the size moved 14 barriers by 0.09 eV on average (3.0% of their size, and 0.39 eV at most), and 12 vacancies' formation energies by 0.07 eV on average (2.3% of their size, and 0.29 eV at most). VASP in our DFT code's place moved 7 barriers by 0.01 eV on average (0.3% of their size, and 0.02 eV at most), and 4 vacancies' formation energies by 0.01 eV on average (0.3% of their size, and 0.02 eV at most). The search can miss a lower path or form. Of 53 routes that a test searched again, twice as hard and with other potentials, 4 ended with a saddle or a resting form over 0.1 eV lower, and 2 with one that much higher, by up to 23% of the barrier. Binding energies are less sure in proportion. The denser mesh moved 7 of them by 0.03 eV on average (9% of their size, and 0.06 eV at most), and the larger cells moved 10 by 0.04 eV (10%, and 0.14 eV at most).", "host": {"name": "β-W", "structure": "A15 (the β phase)", "space_group": "Pm-3n (223)", "r²SCAN lattice constants, Å": [5.054, 5.054, 5.054], "r²SCAN bulk modulus, GPa": 314, "supercell": "128 sites, at least 14.29 Å from their images"}, "values": {"migration barrier, eV": {"r²SCAN": 2.9, "PBEsol": 2.73, "RPBE": 2.68, "optB86b-vdW": 2.65}, "vacancy's formation energy, eV": {"r²SCAN": 3.76, "PBEsol": 3.75, "RPBE": 3.47, "optB86b-vdW": 3.61}, "activation energy with equilibrium vacancies, eV": {"r²SCAN": 6.57, "PBEsol": 6.4, "RPBE": 6.05, "optB86b-vdW": 6.17}, "binding energy of the lowest pair, eV": {"r²SCAN": 0.09, "PBEsol": 0.08, "RPBE": 0.09, "optB86b-vdW": 0.08}, "activation energy at a fixed concentration of vacancies, eV": {"r²SCAN": 2.81, "PBEsol": 2.65, "RPBE": 2.59, "optB86b-vdW": 2.57}, "the path's highest hop that moves the guest": {"in which": "the guest moves 3.21 Å", "its top over the lowest pair, eV": {"r²SCAN": 2.43, "PBEsol": 2.36, "RPBE": 2.17, "optB86b-vdW": 2.21}}, "directions": "That barrier is for travel along [0 1 0] or any equivalent. A vacancy that goes further than 5.1 Å from the guest wasn't tried, and might open more directions at that barrier.", "migration barrier in all three dimensions (an upper bound), eV": {"r²SCAN": 2.91, "PBEsol": 2.74, "RPBE": 2.68, "optB86b-vdW": 2.65}, "agreement": "r²SCAN, PBEsol, RPBE and optB86b-vdW put the migration barrier from 2.65 to 2.90 eV, a spread of 9% of r²SCAN's value."}, "rates": {"about": "Each is log₁₀ of a rate in s⁻¹, as ν exp(−E/kT) with that functional's energy. ν is 3 THz, the frequency in a sine-shaped well of the limiting hop's r²SCAN height, length and mass. That leaves out the entropy and the number of equivalent hops, which can add two or more decades, and an error of 0.1 eV is 0.75 decades at 400 °C.", "one pair's passages over the highest saddle": {"100 °C": {"r²SCAN": -26.7, "PBEsol": -24.4, "RPBE": -23.7, "optB86b-vdW": -23.3}, "400 °C": {"r²SCAN": -9.2, "PBEsol": -7.9, "RPBE": -7.6, "optB86b-vdW": -7.4}, "800 °C": {"r²SCAN": -1.1, "PBEsol": -0.3, "RPBE": -0.1, "optB86b-vdW": 0.0}}, "one guest atom's, with equilibrium vacancies": {"100 °C": {"r²SCAN": -76.3, "PBEsol": -74.0, "RPBE": -69.3, "optB86b-vdW": -70.9}, "400 °C": {"r²SCAN": -36.7, "PBEsol": -35.5, "RPBE": -32.8, "optB86b-vdW": -33.8}, "800 °C": {"r²SCAN": -18.4, "PBEsol": -17.6, "RPBE": -16.0, "optB86b-vdW": -16.5}}}, "the lowest form, in r²SCAN": {"form": "The guest is on a site of W, 0.04 Å from its centre. Empty site: W (2.8 Å from the guest).", "guest's nearest atoms' distances, Å": {"W": [2.77, 2.8, 2.8, 2.81, 2.81, 2.82, 2.82, 2.82, 2.83, 2.83, 2.84]}, "guest's Bader charge, e": 1.32, "guest's Bader volume, Å³": 8.5, "guest's moment, μB": 0.0, "relaxation volume, Å³": -8.3, "atoms around the guest (x y z from it, Å)": "W -1.16 0.00 2.51; W 2.49 -1.28 -0.02; W 2.49 1.28 -0.02; W -0.04 -2.49 -1.30; W -0.04 2.49 -1.30; W -0.05 2.54 1.24; W -0.05 -2.54 1.24; W 1.24 0.00 -2.54; W -2.52 -1.28 -0.02; W -2.52 1.27 -0.02; W -1.30 0.00 -2.53"}, "the highest saddle, in r²SCAN": {"on a hop in which": "an atom of W moves 2.69 Å", "that atom's nearest atoms' distances, Å": {"W": [2.5, 2.61, 2.73, 2.74, 2.98, 3.17, 3.21], "Al": [2.68]}, "guest's nearest atoms' distances, Å": {"W": [2.54, 2.61, 2.68, 2.7, 2.71, 2.87, 2.89, 2.92, 2.97, 3.01, 3.03, 3.13]}, "guest's Bader charge, e": 1.84, "guest's Bader volume, Å³": 6.0, "guest's moment, μB": 0.0, "relaxation volume, Å³": -7.7, "atoms around the guest (x y z from it, Å)": "W 2.53 0.14 -0.18; W -2.61 0.03 -0.09; W -1.29 1.42 -1.86; W 1.24 -2.39 -0.18; W -1.30 0.14 2.38; W 1.16 2.61 -0.24; W 1.23 -1.13 2.35; W -1.28 -2.38 1.10; W 1.21 1.40 2.32; W -1.29 -2.32 -1.43; W -1.30 2.59 0.89; W 1.17 -1.11 -2.68; W 1.31 1.41 -2.73"}, "path": {"about": "Energies here are r²SCAN's with the quicker settings, over form A, which is the lowest with the final ones. These hops can be repeated without end, and each round advances the guest by 2.53 Å along [0 1 0] on average.", "forms": {"A": {"energy, eV": 0.0, "form": "The guest is on a site of W, 0.04 Å from its centre. Empty site: W (2.8 Å from the guest)."}, "B": {"energy, eV": 0.81, "form": "The guest is on a site of W, 0.07 Å from its centre. Empty site: W (2.8 Å from the guest)."}, "C": {"energy, eV": 0.44, "form": "The guest is on a site of W, 0.06 Å from its centre. Empty site: W (3.2 Å from the guest)."}}, "hops": [{"from": "A", "to": "B", "in which": "the guest moves 2.72 Å", "top, eV": 1.5}, {"from": "B", "to": "C", "in which": "an atom of W moves 2.69 Å", "top, eV": 2.9}, {"from": "C", "to": "C", "in which": "the guest moves 3.21 Å", "top, eV": 2.44}, {"from": "C", "to": "B", "in which": "an atom of W moves 2.69 Å", "top, eV": 2.9}, {"from": "B", "to": "A", "in which": "the guest moves 2.72 Å", "top, eV": 1.5}]}, "run_times": ["r²SCAN relaxation of the perfect supercell, in our DFT code (128 atoms): 149 s on 16 vCPUs (AMD EPYC).", "r²SCAN single points at the full cutoff, on the fine mesh with a search for lower electronic states, and on the coarse mesh, in our DFT code, 8 runs (127 to 128 atoms): 1,098 to 1,845 s each on 16 vCPUs (AMD EPYC).", "single points in PBEsol, RPBE, optB86b-vdW, in our DFT code, 4 runs (127 to 128 atoms): 244 to 1,242 s each on 8 vCPUs (AMD EPYC, Intel Xeon).", "relaxations of a reference crystal or molecule in each functional, in our DFT code, 6 runs (1 to 8 atoms): 4 to 27 s each on 8 vCPUs (AMD EPYC, Intel Xeon).", "a search for forms and paths with the learned potential PET-OMat-S 1.0, which only proposes structures (127 atoms): 528 s on 8 vCPUs (AMD EPYC).", "a stretch of the search for the lowest path, which is many r²SCAN relaxations and elastic bands, in our DFT code, 5 runs (127 atoms): 60 to 3,086 s each on 16 vCPUs (AMD EPYC, Intel Xeon).", "a search for single sites' forms with the learned potential PET-OMat-S 1.0, which only proposes structures, 2 runs (127 to 128 atoms): 127 to 519 s each on 4 vCPUs (AMD EPYC).", "r²SCAN relaxations of one site, in our DFT code, 2 runs (127 to 128 atoms): 395 to 580 s each on 8 vCPUs (AMD EPYC, Intel Xeon)."]}